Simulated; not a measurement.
{"formula": "Y2RhSn2", "space_group": "C2/m", "property": "Bader charges", "method": {"name": "r²SCAN, with Bader's analysis of the density", "program": "our DFT code", "known_error": "In our tests on over 100 crystals, our DFT code's and VASP's mean charges of an element differed by 0.01 e in the median, and by about 0.3 e at most, in perchlorates, where our DFT code's match a calculation with all the electrons."}, "notes": ["Sites are numbered by element in the order of the structure's list, and are given only where an element's atoms differ by 0.05 e or more.", "A Bader charge is not an oxidation state: in a salt it's usually smaller, and in an alloy it also counts how the atoms share the space.", "Our own script averages the atoms' charges, and gives any maximum of the density on a bond between two like atoms of a non-metal or metalloid to those atoms.", "Electrons between the atoms, as in an electride, count as an atom's unless the density has a maximum there.", "The values leave out spin–orbit coupling."], "values": {"mean_charges_e": {"Y": 1.64, "Rh": -1.5, "Sn": -0.89}, "charges_of_unlike_sites_e": {"Sn1": -0.43, "Sn2": -1.35}, "mean_basin_volumes_Å3": {"Y": 17.1, "Rh": 25.8, "Sn": 30.2}}, "structure": {"cell": {"a": 10.936, "b": 4.492, "c": 10.914, "beta": 116.15}, "sites": [["Y", "4i", -0.001, 0, 0.1693], ["Y", "4i", 0.1859, 0, 0.6247], ["Rh", "4i", 0.2776, 0, 0.1693], ["Sn", "4i", 0.3448, 0, 0.9477], ["Sn", "4i", 0.4716, 0, 0.618]], "relaxed_in": "r²SCAN", "starting_structure": "a calculated one from the Alexandria database"}, "ground_state": {"method": "r²SCAN", "program": "our DFT code", "energy_above_hull_meV_per_atom": 0, "magnetic_order": "none"}, "run_times": {"this_property": ["Our DFT code, r²SCAN single point with Bader charges (10 atoms, 450 k-points): 17 s on 16 vCPUs (AMD EPYC)."]}}